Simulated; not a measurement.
{"formula": "K3Ra2AmO6", "space_group": "C2/m", "property": "orbital make-up of the electronic states", "method": {"name": "r²SCAN, with Löwdin's projections of the states", "program": "our DFT code", "known_error": "In our tests on 61 crystals, our DFT code and VASP agreed within 0.05 eV on a centre and 1 point on a share nine times in ten, but another choice of orbitals often changes a share by 10 to 60% of itself, and typically moves a centre by 0.1 eV, or by 0.3 for an early metal's d and 0.7 for a metal's p."}, "notes": ["Our DFT code projects the states on free atoms' orbitals, made orthogonal by Löwdin's method, and our own script averages over energy, so counts and shares are approximate.", "A shell's centre is the mean energy of the middle 80% of its filled states, over all its element's atoms, and its marks are the means around their 10% and 90% points. Its count includes its share of the bonds, so a formally empty shell has one too.", "What a shell has below the lowest energy that is counted, as in the 2s bands of N, O and F, is left out, so its count can be short.", "Energies are from the valence-band top, and states are counted down to −12 eV, or −17 for K 3p. A shell may have gaps between its marks, so its centre is a mean and needn't be a level. Weight in a distant band can pull a mark far out, and the centre too.", "In reality the 5f states of Am are much changed by spin–orbit coupling and by correlation, which are left out, so their figures are only a rough guide.", "The shares of the highest filled and the lowest empty state are means over any states that are degenerate with them. Those within 0.3 eV can differ, since a flatter band nearby can outweigh that state.", "The rest of the states lies in shells that aren't named, such as most elements' outer s, or in no orbital, as between the atoms. Most metals' empty p shells aren't projected on, so their neighbours' counts and shares take in part of that weight.", "The empty d shell of Ra is projected on for the shares, and not for the counts.", "The d shells of Ra and Am are wide enough to take in part of the neighbours' states, so their weight in the filled states can be too high.", "The remaining notes are on the crystal's structure and ground state.", "Nearly all the compounds of Am and Ra from which the hull is built are copies of like elements' compounds, so a missing competing phase is likelier than usual.", "A partly filled 5f shell has several states in r²SCAN, and a calculation can end in one that is up to 0.1 eV per atom above the lowest, with another gap and another ranking of the magnetic orders. In our tests against measurement, r²SCAN bound trivalent americium too weakly, by about 0.8 eV for each Am atom, and tetravalent by 0.4. So it can make americium divalent where it really isn't.", "r²SCAN puts the filled 5f levels of americium too high and the empty ones too low, so the real gap may be much wider than r²SCAN's, as it was by 1.5 to 2 eV in our tests of three dioxides.", "With spin–orbit coupling a gap in r²SCAN is usually too narrow, so it needn't be nearer the real one than the gap without.", "r²SCAN can choose the wrong magnetic order, or give one to a crystal that really has none."], "caution": "The crystal's structure or ground state is in some doubt; see the notes after the results.", "structure": {"cell": {"a": 6.67, "b": 11.674, "c": 6.563, "beta": 109.94}, "sites": [["K", "2a", 0, 0, 0], ["K", "4g", 0, 0.3489, 0], ["Ra", "4h", 0, 0.168, 0.5], ["Am", "2d", 0, 0.5, 0.5], ["O", "4i", 0.2919, 0, 0.6925], ["O", "8j", 0.1999, 0.3665, 0.7006]], "relaxed_in": "r²SCAN", "starting_structure": "a guess, made by putting other elements into another crystal's structure, with its cell estimated from like compounds, by learned potentials and a fit to DFT's volumes"}, "values": {"filled_shells": {"K 3p": {"electrons_per_atom": 5.9, "centre_eV": -13.51, "lower_mark_eV": -13.7, "upper_mark_eV": -13.3}, "Am 6d": {"electrons_per_atom": 1.6, "centre_eV": -2.7, "lower_mark_eV": -4.7, "upper_mark_eV": -2.0}, "Am 5f": {"electrons_per_atom": 5.8, "centre_eV": -1.21, "lower_mark_eV": -2.3, "upper_mark_eV": -0.1}, "O 2p": {"electrons_per_atom": 5.1, "centre_eV": -1.94, "lower_mark_eV": -2.9, "upper_mark_eV": -1.0}}, "shares_within_0.3_eV_of_the_valence_band_top_percent": {"Am 5f": 54, "O 2p": 40, "Ra 6d": 2, "the rest": 4}, "shares_within_0.3_eV_of_the_conduction_band_bottom_percent": {"Am 5f": 56, "O 2p": 31, "Ra 6d": 4, "the rest": 9}, "shares_of_the_highest_filled_state_percent": {"O 2p": 48, "Am 5f": 46, "Ra 6d": 2, "the rest": 4}, "shares_of_the_lowest_empty_state_percent": {"Am 5f": 57, "O 2p": 24, "Ra 6d": 7, "the rest": 13}, "other_spins_edge_below_the_valence_band_top_eV": 0.9, "other_spins_edge_above_the_conduction_band_bottom_eV": 1.44, "top_and_bottom_have_opposite_spins": false}, "ground_state": {"method": "r²SCAN", "program": "our DFT code", "energy_above_hull_meV_per_atom": 0, "magnetic_order": "ferromagnetic", "kind_of_order_is_decided_in_this_method": false}, "notes_on_the_results": {"notes": ["The highest energy at which K 3p holds most of the states is −13.26 eV, and the next band begins 2.65 eV above that.", "The remaining notes are on the crystal's structure and ground state.", "The ground state's moments on americium are the spins alone, without the orbital moments that spin–orbit coupling brings. The real moments on americium, and their order, may be quite different, or they may vanish.", "The magnetic order is undecided, since the lowest states are too close to rank with confidence.", "The gap depends on the order: in r²SCAN and on the same k-points, another state, with opposed spins and no net moment, has a gap that is 0.12 eV wider."]}, "run_times": {"this_property": ["Our DFT code, r²SCAN single point with density of states, 2 runs (12 atoms, 100 k-points, 900-point k-mesh for the density of states, spin-polarised): 91 s to 2.8 min each on 16 vCPUs (Intel Xeon).", "Of these, the runs added for the analysis of the shells (methods run: r²SCAN) used 44 vCPU-minutes.", "Of these, the runs added for the analysis of the band edges (methods run: r²SCAN) used 24 vCPU-minutes.", "A calculation may also rest on runs that weren't added for it."]}}